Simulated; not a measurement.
{"formula": "Bi2TiO5", "space_group": "Cmc2_1", "property": "surface energy and band edges", "of": {"face": "(1 1 0)", "termination": "Bi, with O at 0.47 Å beneath it as cut"}, "method": {"name": "r²SCAN on a slab, with HSE06 for the band edges that are marked so", "program": "dft", "known_error": "In our tests on ten faces, ionisation energies were on average 0.4 eV off in HSE06 and 0.8 in r²SCAN, and up to 1.1 and 1.7 too low (MgO), and seven faces' affinities 0.3 and 0.4 eV off on average, and up to 0.9 and 1.2; the surface energy is untested."}, "notes": ["The cut isn't flat, but goes round some atoms.", "The slab is bare and stoichiometric. A learned potential (PET-OMat) chose its cut and starting positions, from which r²SCAN relaxed it, with its middle held. A reconstruction may have been missed.", "The remaining notes are on the crystal's structure and ground state.", "With spin–orbit coupling a gap in r²SCAN is usually too narrow, so it needn't be nearer the real one than the gap without."], "caution": "Some of these results are doubtful; see the notes after them.", "values": {"surface_energy_J_per_m2": 0.73, "ionisation_energy_eV": 5.77, "electron_affinity_eV": 2.63, "ionisation_energy_hse06_eV": 6.26, "electron_affinity_hse06_eV": 2.37, "gap_at_face_eV": 3.14, "tensile_surface_stress_averaged_over_directions_N_per_m": 0.3, "outer_atoms_move_out_from_slab_middle_A": {"Bi": -0.09}}, "structure": {"cell": {"a": 15.939, "b": 5.596, "c": 5.562}, "sites": [["Bi", "8b", 0.1693, 0.2063, 0], ["Ti", "4a", 0, 0.3087, 0.4531], ["O", "4a", 0, 0.4205, 0.7658], ["O", "8b", 0.094, 0.1467, 0.3856], ["O", "8b", 0.2458, 0.0297, 0.7122]], "relaxed_in": "r²SCAN", "starting_structure": "a calculated one from the Materials Project", "slab": {"atoms": 48, "thickness_A": 15.8, "surface_cell": {"a": 5.56, "b": 8.45, "gamma": 90.0}}}, "ground_state": {"method": "r²SCAN", "program": "dft", "energy_above_hull_meV_per_atom": 14, "magnetic_order": "none"}, "notes_on_the_results": {"notes": ["Relaxing moves O atoms by up to 1.2 Å, so the values are of a face that has rearranged, and may no longer end as it was cut.", "The surface stress isn't converged with thickness: a thinner slab gives -0.1 N/m.", "The cut breaks 12.8 Bi–O (2.33 to 2.48 Å) bonds per nm², besides 4.3 Bi–O (2.77 Å) contacts, for the two new faces together.", "The values leave out spin–orbit coupling, which takes the crystal's gap from 3.14 to 2.91 eV, and can move both band edges.", "Another cut of this face gives 0.68 J/m².", "The remaining notes are on the crystal's structure and ground state.", "Only estimates put some other structures of this formula higher, so one may still be lower. They rest partly on a stored DFT result in the DFT code's r²SCAN+rVV10, shifted by a fit to the scale of the DFT code's r²SCAN, and partly on a structure that a learned potential relaxed, and DFT didn't.", "Without spin–orbit coupling, a wide gap in r²SCAN of an oxide of Bi is typically within about 10% of the measured edge of absorption."]}, "run_times": {"this_property": ["The learned potential PET-OMat, first guess at the structure, which DFT may not use (16 atoms): 9 s on 4 vCPUs (Intel Xeon).", "The learned potential PET-OMat, screening and relaxations of candidate slabs, 3 runs (at most 128 atoms): from 2.3 min (1 face) to 10 min (12 faces) on 16 vCPUs, summing to 15 min.", "r²SCAN relaxation in a fixed cell (48 atoms, 6 k-points, cell with vacuum, 8 steps): 5 s on one H100 GPU.", "r²SCAN relaxation in a fixed cell, 7 runs (cell with vacuum): from 26 s (32 atoms, 6 k-points, 8 steps) to 93 s (80 atoms, 6 k-points, 10 steps) on 16 vCPUs (AMD EPYC), summing to 4.9 min.", "r²SCAN single point, 10 runs: from 10 s (16 atoms, 56 k-points) to 57 s (48 atoms, 8 k-points, cell with vacuum) on 4 vCPUs, summing to 5.6 min.", "r²SCAN single point, 5 runs (cell with vacuum): from 17 s (48 atoms, 6 k-points) to 49 s (80 atoms, 8 k-points) on 16 vCPUs (AMD EPYC), summing to 2.5 min.", "r²SCAN single point with band energies, 4 runs (cell with vacuum): from 50 s (48 atoms, 16 k-points, bands at 28 k-points) to 2.2 min (80 atoms, 8 k-points, bands at 18 k-points) on 16 vCPUs (AMD EPYC), summing to 5.2 min.", "r²SCAN single point with band energies, 2 runs (16 atoms, bands at 1 k-point): 9 s (24 k-points) and 10 s (36 k-points) on 4 vCPUs (AMD EPYC).", "HSE06 single point with band energies (16 atoms, 24 k-points, bands at 3 k-points): 32 s on 16 vCPUs (AMD EPYC).", "HSE06 single point, 4 runs (cell with vacuum): from 3.2 min (32 atoms, 9 k-points) to 33 min (48 atoms, 6 k-points) on 16 vCPUs (AMD EPYC), summing to 48 min.", "Together these used 21 vCPU-hours and 5 s of an H100.", "These runs were for 4 cuts of its faces together."]}}